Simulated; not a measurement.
{"formula": "LiYGe2O6", "space_group": "C2/c", "property": "spin–orbit splittings at the band edges", "method": {"name": "r²SCAN with spin–orbit coupling", "program": "dft", "known_error": "In our tests on 11 semiconductors with no atom heavier than tellurium, r²SCAN's split-off energies were typically 5% under the measured ones (in Carrier and Wei, arXiv:cond-mat/0403409), while its gaps are usually too narrow, and its spin splittings have had only one test against measurement (Sakano et al., arXiv:1205.3005)."}, "notes": ["The bands, and so the gap, were made self-consistent with spin–orbit coupling, with no atom moved.", "The crystal has an inversion, which with time reversal keeps every level twofold, so no band's spins are split.", "Coordinates of k are in the reciprocal axes of the conventional cell.", "The remaining notes are on the crystal's structure and ground state.", "The gap in r²SCAN is typically 20 to 30% too narrow, by our tests."], "structure": {"cell": {"a": 10.124, "b": 9.638, "c": 5.657, "beta": 110.3}, "sites": [["Li", "4e", 0, 0.2271, 0.25], ["Y", "4e", 0, 0.8862, 0.25], ["Ge", "8f", 0.1936, 0.4164, 0.7091], ["O", "8f", 0.1193, 0.2577, 0.6025], ["O", "8f", 0.1209, 0.0787, 0.1643], ["O", "8f", 0.1388, 0.4584, 0.9671]], "relaxed_in": "r²SCAN", "starting_structure": "a calculated one from the Alexandria database"}, "values": {"r²SCAN_gap_without_the_coupling_eV": 4.43, "r²SCAN_gap_with_the_coupling_eV": 4.43, "valence_top_at": "zone-boundary point k = (0, 1, 0)", "conduction_bottom_at": "Γ", "valence_spin_splitting_meV": 0, "valence_spin_splitting_coefficient_α_eV_Å": 0, "conduction_spin_splitting_meV": 0, "conduction_spin_splitting_coefficient_α_eV_Å": 0}, "ground_state": {"method": "r²SCAN", "program": "dft", "energy_above_hull_meV_per_atom": 43, "magnetic_order": "none"}, "notes_on_the_results": {"notes": ["Without the coupling, neither edge is a threefold level that lies clear of the other bands, so no split-off energy is given."]}, "run_times": {"this_property": ["r²SCAN+SOC single point with band energies (20 atoms, 36 k-points, with a search for the band edges over many further k-points): 7 s on 16 vCPUs (AMD EPYC)."]}}